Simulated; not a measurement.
{"formula": "Np(BH4)4", "space_group": "P4_2/nmc", "property": "phonon spectrum", "method": {"name": "harmonic phonons by finite displacements in r²SCAN+rVV10", "program": "Our DFT code for the forces and phonopy 4.13 for the dynamical matrices, with our own scripts for the force constants, their interpolation and the sums", "known_error": "In our tests of r²SCAN, 11 of 136 crystals with a measured structure had an imaginary mode, and in 7 crystals whose lowest mode was at 20i to 73i cm⁻¹, VASP's lay within 9 cm⁻¹ of it. Those tests had phonopy's usual interpolation, and not this one, which hasn't been tested against measurement. It's least sure for the softest sound waves, which it can make too stiff or too soft, above all in layers, chains or molecules."}, "notes": ["The force constants are from frozen waves at 6 distinct wavevectors, on a superlattice that is at least 11 Å across.", "Its magnetic state has less symmetry than its space group, as has any distortion that comes with it, which can split modes, and where it makes two kinds of one named point, the softer is listed.", "The LO–TO splitting is from Born charges and ε∞ found by perturbation theory in our DFT code with PBEsol+U, on the crystal as relaxed in PBEsol+U, with a U of 4 eV on Np, so the longitudinal modes and the highest frequency are less sure than the rest.", "The zone's boundary is listed only where a wave doubles the cell.", "The low modes, which move whole molecules or free atoms against one another, weren't tested against measurement.", "A negative frequency is an imaginary one.", "The vibrations are calculated without spin–orbit coupling, which can shift them with such heavy atoms.", "We haven't tested the vibrations of any compound of Np, Pu, Am or Cm against measurement.", "The remaining notes are on the crystal's structure and ground state.", "A partly filled 5f shell has several states in r²SCAN, and a calculation can end in one that is up to 0.1 eV per atom above the lowest, with another gap and another ranking of the magnetic orders.", "The ground state's moments on neptunium are the spins alone, without the orbital moments that spin–orbit coupling brings. The real moments on neptunium, and their order, may be quite different, or they may vanish.", "r²SCAN puts the filled 5f levels of neptunium too high and the empty ones too low, so the real gap may be much wider than r²SCAN's.", "r²SCAN+rVV10 can choose the wrong magnetic order, or give one to a crystal that really has none."], "caution": "Some of these results are doubtful; see the notes after them.", "structure": {"origin_choice": 2, "cell": {"a": 8.391, "c": 5.905}, "sites": [["Np", "2a", 0.75, 0.25, 0.75], ["B", "8g", 0.25, 0.5154, 0.0009], ["H", "8g", 0.25, 0.0171, 0.2077], ["H", "8g", 0.25, 0.0972, 0.8788], ["H", "16h", 0.1059, 0.6326, 0.5242]], "relaxed_in": "r²SCAN+rVV10", "starting_structure": "a measured one from the Crystallography Open Database"}, "values": {"has_imaginary_modes": true, "most_imaginary_frequency_cm-1": -52, "most_imaginary_at": "Γ", "highest_frequency_cm-1": 2656, "optical_frequencies_at_gamma_cm-1": [-52, 24, 24, 34, 41, 49, 51, 58, 104, 106, 115, 127, 136, 138, 144, 146, 146, 166, 170, 173, 183, 200, 226, 233, 241, 254, 261, 480, 484, 487, 488, 492, 495, 504, 512, 604, 605, 610, 612, 613, 629, 639, 639, 640, 646, 648, 648, 655, 657, 677, 678, 1047, 1048, 1049, 1049, 1051, 1052, 1054, 1058, 1058, 1062, 1065, 1065, 1066, 1067, 1072, 1072, 1214, 1216, 1217, 1217, 1220, 1224, 1253, 1255, 1255, 1256, 1257, 1259, 1261, 1261, 1262, 1262, 1264, 1265, 1268, 1268, 1273, 1274, 1282, 1285, 2197, 2198, 2200, 2201, 2201, 2207, 2207, 2208, 2210, 2210, 2211, 2211, 2212, 2212, 2215, 2215, 2220, 2221, 2221, 2221, 2222, 2222, 2225, 2225, 2645, 2645, 2646, 2646, 2648, 2650, 2651, 2656], "frequencies_at_zone_boundary_cm-1": {"M": [11, 12, 13, 16, 40, 43, 65, 69, 70, 77, 81, 85, 95, 111, 122, 124, 136, 142, 145, 145, 154, 157, 169, 174, 213, 222, 242, 242, 244, 258, 481, 481, 482, 485, 502, 504, 507, 507, 615, 616, 617, 617, 617, 618, 634, 637, 638, 642, 644, 645, 653, 659, 667, 681, 1048, 1048, 1050, 1050, 1050, 1051, 1056, 1056, 1060, 1061, 1064, 1065, 1066, 1067, 1070, 1073, 1210, 1210, 1215, 1220, 1233, 1235, 1255, 1256, 1256, 1257, 1257, 1259, 1259, 1260, 1260, 1262, 1264, 1265, 1268, 1270, 1273, 1273, 1283, 1286, 2198, 2199, 2200, 2200, 2203, 2205, 2208, 2208, 2209, 2209, 2210, 2211, 2211, 2214, 2216, 2219, 2220, 2220, 2221, 2221, 2222, 2225, 2226, 2228, 2646, 2646, 2649, 2649, 2649, 2649, 2651, 2652], "X": [15, 15, 24, 24, 32, 32, 39, 39, 58, 58, 78, 78, 114, 114, 130, 130, 137, 137, 152, 152, 158, 158, 169, 169, 217, 217, 244, 244, 252, 252, 481, 481, 489, 489, 498, 498, 508, 508, 606, 606, 616, 616, 621, 621, 635, 635, 641, 641, 648, 648, 656, 656, 676, 676, 1048, 1048, 1049, 1049, 1051, 1051, 1056, 1056, 1060, 1060, 1065, 1065, 1067, 1067, 1072, 1072, 1214, 1214, 1217, 1217, 1233, 1233, 1254, 1254, 1256, 1256, 1259, 1259, 1260, 1260, 1262, 1262, 1264, 1264, 1269, 1269, 1274, 1274, 1284, 1284, 2198, 2198, 2200, 2200, 2205, 2205, 2208, 2208, 2210, 2210, 2210, 2210, 2213, 2213, 2216, 2216, 2221, 2221, 2221, 2221, 2225, 2225, 2225, 2225, 2646, 2646, 2647, 2647, 2649, 2649, 2654, 2654], "Z": [17, 17, 25, 25, 32, 32, 41, 41, 47, 47, 67, 67, 103, 103, 121, 121, 137, 137, 147, 147, 155, 155, 159, 159, 231, 231, 256, 256, 261, 261, 485, 485, 492, 492, 497, 497, 507, 507, 597, 597, 611, 611, 625, 625, 642, 642, 648, 648, 652, 652, 653, 653, 670, 670, 1048, 1048, 1050, 1050, 1052, 1052, 1052, 1052, 1060, 1060, 1068, 1068, 1068, 1068, 1070, 1070, 1213, 1213, 1218, 1218, 1228, 1228, 1253, 1253, 1256, 1256, 1261, 1261, 1262, 1262, 1264, 1264, 1265, 1265, 1270, 1270, 1274, 1274, 1280, 1280, 2197, 2197, 2200, 2200, 2204, 2204, 2207, 2207, 2212, 2212, 2212, 2212, 2212, 2212, 2218, 2218, 2218, 2218, 2219, 2219, 2224, 2224, 2229, 2229, 2645, 2645, 2646, 2646, 2649, 2649, 2655, 2655], "R": [19, 19, 27, 27, 32, 32, 48, 48, 72, 72, 81, 81, 91, 91, 124, 124, 129, 129, 147, 147, 149, 149, 158, 158, 241, 241, 247, 247, 259, 259, 488, 488, 490, 490, 497, 497, 506, 506, 602, 602, 613, 613, 627, 627, 638, 638, 645, 645, 652, 652, 654, 654, 670, 670, 1048, 1048, 1050, 1050, 1052, 1052, 1052, 1052, 1061, 1061, 1067, 1067, 1068, 1068, 1070, 1070, 1215, 1215, 1222, 1222, 1224, 1224, 1255, 1255, 1256, 1256, 1260, 1260, 1262, 1262, 1264, 1264, 1265, 1265, 1271, 1271, 1273, 1273, 1280, 1280, 2197, 2197, 2200, 2200, 2203, 2203, 2207, 2207, 2210, 2210, 2212, 2212, 2213, 2213, 2217, 2217, 2219, 2219, 2220, 2220, 2225, 2225, 2227, 2227, 2646, 2646, 2647, 2647, 2650, 2650, 2654, 2654], "A": [27, 27, 30, 30, 42, 42, 74, 74, 79, 79, 81, 81, 83, 83, 124, 124, 135, 135, 139, 139, 140, 140, 155, 155, 242, 242, 250, 250, 254, 254, 490, 490, 492, 492, 494, 494, 505, 505, 608, 608, 616, 616, 623, 623, 638, 638, 642, 642, 652, 652, 653, 653, 669, 669, 1048, 1048, 1051, 1051, 1052, 1052, 1053, 1053, 1061, 1061, 1066, 1066, 1068, 1068, 1070, 1070, 1216, 1216, 1220, 1220, 1225, 1225, 1256, 1256, 1256, 1256, 1259, 1259, 1261, 1261, 1263, 1263, 1266, 1266, 1271, 1271, 1273, 1273, 1280, 1280, 2198, 2198, 2200, 2200, 2203, 2203, 2207, 2207, 2210, 2210, 2211, 2211, 2214, 2214, 2218, 2218, 2218, 2218, 2222, 2222, 2225, 2225, 2226, 2226, 2645, 2645, 2650, 2650, 2650, 2650, 2650, 2650]}, "dispersion_cm-1": {"(ζ, 0, 0)": {"ζ = 0": [-52, 0, 0, 0, 24, 25, 34, 41, 49, 51, 58, 104, 106, 116, 127, 136, 139, "…", 2648, 2649, 2650, 2651, 2656], "ζ = 1/4*": [-36, 6, 13, 19, 23, 29, 38, 42, 52, 57, 68, 91, 110, 115, 130, "…", 2648, 2649, 2649, 2652, 2655], "ζ = 1/2": [15, 15, 24, 24, 32, 32, 39, 39, 58, 58, 78, 78, 114, 114, 130, 130, 137, 137, 152, 152, 158, 158, 169, 169, 217, 217, 244, 244, 252, 252, "…", 2225, 2225, 2646, 2646, 2647, 2647, 2649, 2649, 2654, 2654]}, "(ζ, ζ, 0)": {"ζ = 0": [-52, 0, 0, 0, 24, 25, 34, 41, 49, 51, 58, 104, 106, 117, 127, 136, 138, "…", 2648, 2649, 2650, 2651, 2656], "ζ = 1/4*": [-16, 7, 20, 25, 29, 29, 42, 55, 57, 58, 72, 88, 99, 121, 128, "…", 2648, 2649, 2649, 2652, 2655], "ζ = 1/2": [11, 12, 13, 16, 40, 43, 65, 69, 70, 77, 81, 85, 95, 111, 122, "…", 2649, 2649, 2649, 2649, 2651, 2652]}, "(0, 0, ζ)": {"ζ = 0": [-52, 0, 0, 0, 24, 25, 34, 41, 49, 51, 58, 104, 106, 115, 127, 136, 138, "…", 2646, 2648, 2651, 2653, 2656], "ζ = 1/4*": [12, 14, 27, 31, 33, 34, 38, 39, 39, 58, 61, 88, 96, 117, 122, "…", 2646, 2648, 2651, 2654, 2656], "ζ = 1/2": [17, 17, 25, 25, 32, 32, 41, 41, 47, 47, 67, 67, 103, 103, 121, 121, 137, 137, 147, 147, 155, 155, 159, 159, 231, 231, 256, 256, 261, 261, "…", 2229, 2229, 2645, 2645, 2646, 2646, 2649, 2649, 2655, 2655]}}, "density_of_states": {"bin_width_cm-1": 200, "percent_of_modes": [19, 5, 6, 13, 0, 13, 19, 0, 0, 0, 2, 17, 0, 6], "percent_imaginary": 0.1}, "mean_frequency_cm-1": null, "zero_point_energy_meV_per_atom": null, "vibrational_entropy_J_per_K_mol_atoms": null, "isochoric_heat_capacity_J_per_K_mol_atoms": null}, "ground_state": {"method": "r²SCAN+rVV10", "program": "our DFT code", "energy_above_hull_meV_per_atom": 51, "magnetic_order": "ferromagnetic", "kind_of_order_is_decided_in_this_method": false}, "notes_on_the_results": {"notes": ["For the interpolation, each force constant, apart from the dipoles' part, which is summed by Ewald's method, is shared among its pair's periodic images, with weights that fall as the seventh power of their distance, and the shares are then adjusted to meet Born and Huang's conditions of rotational invariance and zero stress. That leaves the modes at the superlattice's own wavevectors as they were calculated.", "One of the displaced cells first ended in another electronic state, judging by its energy, and was run again with another solver until it kept the state at rest.", "There are imaginary modes at 1 of the 6 wavevectors that were calculated. The lowest calculated mode is 52i cm⁻¹ at Γ. It has 64% of its kinetic energy on B and 36% on H, and moves the atoms mostly perpendicular to c. H moves furthest. So the crystal would distort at 0 K, unless zero-point motion prevents it. Heat can make such a structure stable, which harmonic phonons can't show.", "The optical frequencies at Γ are without the shift of the longitudinal modes, which takes none above the highest.", "The sums over the modes don't count as values, since they need every mode to be real. With every imaginary mode, which is 0.1% of all, taken as a real one of the same size, the sums over the zone give a mean frequency of 1104 cm⁻¹, a zero-point energy of 205.4 meV per atom, and at 298 K an entropy of 12.2 and a heat capacity of 9.2 J/(K·mol of atoms). The lowest gap in the spectrum runs from 183 to 200 cm⁻¹.", "The forces are those of its calculated ferromagnetic order at 0 K.", "The dispersion's lines are in the reciprocal axes of the conventional cell, and run from Γ up to the wave that doubles the primitive cell. A point with * is interpolated, which is least sure for the lowest branches, and can make a real mode imaginary, or an imaginary one real. At ζ = 0 the longitudinal modes have their shift for that direction. The moments make some equivalent directions unlike. Each line is only one of those, and its indices don't say which. Only the lowest and the highest modes are listed, and … stands for the rest.", "The remaining notes are on the crystal's structure and ground state.", "Its volume ends 6% smaller than in the measured structure from which it began. The calculation leaves out thermal and zero-point expansion.", "The magnetic order is undecided, since the lowest states are too close to rank with confidence.", "A distortion to a lower symmetry strains the crystal by up to 2.1% and shifts atoms by up to 0.06 Å, which is averaged out in the structure that is given."]}, "run_times": {"this_property": ["Our DFT code, r²SCAN+rVV10 single point, 146 runs (spin-polarised): from 50 s (42 atoms, 64 k-points) to 32 min (84 atoms, 32 k-points) on 16 vCPUs, summing to 25 h.", "Our DFT code, PBEsol+U single point, 3 runs (spin-polarised): from 16 s (42 atoms, 72 k-points) to 38 s (84 atoms, 12 k-points) on 16 vCPUs (Intel Xeon), summing to 78 s.", "Our DFT code, PBEsol+U search for the lowest filling of the orbitals (84 atoms, 4 k-points, spin-polarised, light settings): 27 s on 4 vCPUs (Intel Xeon).", "Our DFT code, PBEsol+U relaxation, 2 runs (84 atoms, spin-polarised): 2.1 min (54 k-points, 2 steps) and 8.8 min (12 k-points, 19 steps) on 16 vCPUs (Intel Xeon).", "Our DFT code, PBEsol+U single point with band energies, 2 runs (42 atoms, 72 k-points, spin-polarised): 23 s (bands at 5 k-points) and 31 s (bands at 50 k-points) on 16 vCPUs (Intel Xeon).", "Our DFT code, PBEsol+U DFPT permittivity and Born charges with their ground state (42 atoms, 24 k-points, spin-polarised): 2.3 min on 16 vCPUs (Intel Xeon).", "phonopy, phonon spectrum and thermal properties from given force constants, 2 runs (42 atoms): 65 s to 2.8 min each on 1 vCPU (Intel Xeon).", "phonopy, phonon density of states from given force constants (42 atoms): 32 s on 1 vCPU (Intel Xeon).", "phonopy, phonon dispersion from given force constants (42 atoms): 4 s on 1 vCPU (Intel Xeon).", "Together these used 408 vCPU-hours."]}}